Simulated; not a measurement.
{"formula": "Li2NiW2O8", "space_group": "P-1", "property": "lattice thermal conductivity", "of": {"temperature_K": 600}, "method": {"name": "the phonons' Boltzmann equation with three-phonon, four-phonon and isotope scattering but none by spins, and wave-like tunnelling between branches, on forces from r²SCAN+U", "program": "The DFT code, phono3py 4.13 and FourPhonon 1.3, with our own scripts for the force constants", "known_error": "In our test of r²SCAN near 300 K on 7 crystals with such strongly damped phonons, it was typically a factor of 1.4 from the measured value, and mostly too low. None of those was a metal or a magnet, or held hydrogen."}, "notes": ["The conductivity is a mean over directions, for the perfect lattice as it is at 0 K, whether or not that survives to this temperature.", "The force constants were fitted to the forces in 70 randomly displaced supercells, with Born charges found by perturbation theory with PBEsol+U, on the crystal as relaxed in that, with a U of 6.2 eV on Ni and 6.2 eV on W.", "The forces are those of the antiferromagnetic state that was calculated, at 0 K. Heat that the spins carry is left out, and so is their scattering of phonons. That scattering would lower the lattice's part, above all where the spins are disordered. In our test at 300 K, MnF₂, MnO and MnTe, and NiO and Fe₂O₃ with a U, came out at 0.7 to 1.4 times their measured conductivities, but Cr₂O₃ at 3.4 times.", "The strongest bonds set the cubic forces' share, which says little of a loosely held atom.", "The carriers' medians are weighted by the heat that each mode carries, and that of the free path needn't be the product of the other two. These medians follow whichever modes still carry the heat, so more scattering can raise them.", "Branches are counted from the lowest at each wavevector.", "The phonons' mesh has 567 wavevectors, and a listed mode's share of the heat is that of all its equivalent wavevectors together. The modes nearest Γ also stand for the longer waves that the mesh misses, so their shares, and those of the lowest frequencies, depend on the mesh.", "Tunnelling between branches is in the conductivity, and is left out of the shares of the heat and of the medians.", "The heat capacity and the diffusivity too are the vibrations' alone.", "Wavevectors q are in the reciprocal axes of the conventional cell.", "The values leave out spin–orbit coupling.", "The remaining notes are on the crystal's structure and ground state.", "In our tests on oxides of divalent Mn or Ni, the gap in r²SCAN with a U was mostly too narrow, by up to 1.8 eV.", "r²SCAN+U can choose the wrong magnetic order, or give one to a crystal that really has none."], "caution": "Some of these results are doubtful; see the notes after them.", "values": {"conductivity_W_per_m_K": 2.9, "conductivity_by_axis_W_per_m_K": {"a": 3.0, "b": 2.8, "c": 2.8}, "principal_conductivities_W_per_m_K": [2.6, 2.8, 3.4], "isotopically_pure_conductivity_W_per_m_K": 3.0, "conductivity_in_100_nm_grains_W_per_m_K": 2.5, "conductivity_by_axis_within_one_100_nm_grain_W_per_m_K": {"a": 2.6, "b": 2.4, "c": 2.4}, "frequency_below_which_heat_is_carried_in_100_nm_grains_cm-1": {"50%": 76, "90%": 375}, "percent_of_heat_by_the_lowest_three_branches_in_100_nm_grains": 71, "lattice_thermal_diffusivity_mm2_per_s": 0.81, "isochoric_heat_capacity_MJ_per_m3_K": 3.66, "heat_carriers": {"median_free_path_nm": 12, "median_speed_km_per_s": 2.8, "median_lifetime_ps": 3.8, "percent_of_heat_capacity_that_carries_half_the_heat": 0.93}, "frequency_below_which_heat_is_carried_cm-1": {"50%": 68, "90%": 328}, "percent_of_heat_by_frequency_cm-1": {"0 to 100": 72, "100 to 200": 11, "200 to 300": 6, "300 to 400": 4, "400 to 500": 2, "500 to 600": 1, "over 600": 5}, "percent_of_heat_by_branch": {"1": 21, "2": 32, "3": 22, "4": 2, "5": 1, "6": 1, "7 to 39": 19}, "modes_that_carry_the_most_heat": [{"branch": 3, "at": "q = (0, 1/9, 0)", "equivalent_wavevectors": 2, "frequency_cm-1": 45, "speed_km_per_s": 5.5, "lifetime_ps": 11, "percent_of_heat": 2.6}, {"branch": 2, "at": "q = (1/9, 0, 0)", "equivalent_wavevectors": 2, "frequency_cm-1": 28, "speed_km_per_s": 3.2, "lifetime_ps": 29, "percent_of_heat": 2.5}, {"branch": 3, "at": "q = (1/9, −1/9, 0)", "equivalent_wavevectors": 2, "frequency_cm-1": 45, "speed_km_per_s": 5.3, "lifetime_ps": 11, "percent_of_heat": 2.5}, {"branch": 1, "at": "q = (1/9, 0, 0)", "equivalent_wavevectors": 2, "frequency_cm-1": 26, "speed_km_per_s": 3.0, "lifetime_ps": 24, "percent_of_heat": 1.8}, {"branch": 1, "at": "q = (0, 1/9, −1/7)", "equivalent_wavevectors": 2, "frequency_cm-1": 28, "speed_km_per_s": 2.9, "lifetime_ps": 24, "percent_of_heat": 1.8}, {"branch": 3, "at": "q = (1/9, 0, 0)", "equivalent_wavevectors": 2, "frequency_cm-1": 48, "speed_km_per_s": 5.4, "lifetime_ps": 6.0, "percent_of_heat": 1.5}, {"branch": 3, "at": "q = (0, 1/9, −1/7)", "equivalent_wavevectors": 2, "frequency_cm-1": 50, "speed_km_per_s": 5.0, "lifetime_ps": 5.8, "percent_of_heat": 1.3}, {"branch": 3, "at": "q = (1/9, −1/9, 1/7)", "equivalent_wavevectors": 2, "frequency_cm-1": 64, "speed_km_per_s": 5.1, "lifetime_ps": 6.2, "percent_of_heat": 1.3}], "heat_capacity_weighted_anharmonic_linewidth_percent_of_frequency": 4.8, "cubic_forces_at_classical_thermal_displacements_percent_of_harmonic": 21, "four_phonon_percent_of_heat_carrying_phonons_scattering": 12, "tunnelling_percent_of_conductivity": 20}, "structure": {"cell": {"a": 4.904, "b": 5.595, "c": 5.825, "alpha": 108.88, "beta": 91.48, "gamma": 115.45}, "sites": [["Li", "2i", 0.4684, 0.9315, 0.2549], ["Ni", "1a", 0, 0, 0], ["W", "2i", 0.2372, 0.4661, 0.6679], ["O", "2i", 0.012, 0.7526, 0.1883], ["O", "2i", 0.0484, 0.7211, 0.6683], ["O", "2i", 0.457, 0.2752, 0.5425], ["O", "2i", 0.466, 0.241, 0.0769]], "relaxed_in": "r²SCAN+U (U = 2.4 eV on Ni and 3 eV on W)", "starting_structure": "a measured one from the Crystallography Open Database"}, "ground_state": {"method": "r²SCAN+U", "program": "dft", "energy_above_hull_meV_per_atom": 0, "magnetic_order": "antiferromagnetic"}, "notes_on_the_results": {"notes": ["The direction of the lowest principal value lies 42° from the normal to a and b.", "The conductivity would be 13% higher without four-phonon scattering, and unchanged in the relaxation-time approximation.", "Our own correction for the longest sound waves, which phono3py's mesh samples poorly, gives 11% of the conductivity.", "The grains' walls are taken to scatter every phonon. The conductivity in grains includes 0.59 W/(m K) of tunnelling, which was calculated again with the walls' scattering added to the modes' widths. The values by axis within one grain include tunnelling.", "Tunnelling isn't calculated again for the mean values without four-phonon scattering and with one isotope of each element, but is held at 0.59 W/(m K).", "By the fitted force constants, the lowest optical mode at Γ is 113 cm⁻¹, with 88% of its kinetic energy on W; and the lowest mode of the waves that double the cell, at q = (0, 1/2, 0), is 71 cm⁻¹, moving the atoms mostly along a, with 79% of its kinetic energy on W and 20% on O. A mode can be low because its atoms are heavy, so these shares needn't show which atom is held most loosely.", "At 600 K its phonons are strongly damped. Heat then also shifts their frequencies, which is left out, and can change the value by a third or more.", "A separate calculation of its harmonic spectrum, by frozen waves, found no imaginary mode at its own wavevectors."]}, "run_times": {"this_property": ["Drawing of randomly displaced supercells: 3 s on 4 vCPUs (AMD EPYC).", "r²SCAN+U single point, 74 runs (spin-polarised): from 11 s (78 atoms, 4 k-points) to 81 s (130 atoms, 2×2×2 k-mesh) on 16 vCPUs, summing to 45 min.", "PBEsol+U single point (26 atoms, 36 k-points, spin-polarised): 24 s on 4 vCPUs (Intel Xeon Platinum 8259CL).", "PBEsol+U single point (26 atoms, 160 k-points, spin-polarised): 4 s on one H100 GPU.", "PBEsol+U relaxation (26 atoms, 36 k-points, spin-polarised, 7 steps): 11 s on 16 vCPUs (AMD EPYC).", "PBEsol+U single point with band energies (26 atoms, 160 k-points, bands at 144 k-points, spin-polarised): 4.8 min on 4 vCPUs (AMD EPYC 7R43).", "PBEsol+U single point with band energies (26 atoms, 160 k-points, bands at 61 k-points, spin-polarised): 28 s on 16 vCPUs (AMD EPYC).", "PBEsol+U DFPT permittivity and Born charges with their ground state (26 atoms, 36 k-points, further k-points of its own for the field's response, spin-polarised): 62 s on 16 vCPUs (AMD EPYC).", "phono3py and FourPhonon, phonon Boltzmann transport with three-phonon scattering and randomly sampled four-phonon processes, after a fit of force constants to given forces (13 atoms, 567 three-phonon q-points): 7.1 min on 16 vCPUs (AMD EPYC).", "Together these used 15 vCPU-hours and 4 s of an H100."]}}